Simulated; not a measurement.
{"formula": "Ca2Ir2GaSn3", "space_group": "Cm", "property": "Bader charges", "method": {"name": "r²SCAN, with Bader's analysis of the density", "program": "our DFT code", "known_error": "In our tests on over 100 crystals, our DFT code's and VASP's mean charges of an element differed by 0.01 e in the median, and by about 0.3 e at most, in perchlorates, where our DFT code's match a calculation with all the electrons."}, "notes": ["Sites are numbered by element in the order of the structure's list, and are given only where an element's atoms differ by 0.05 e or more.", "A Bader charge is not an oxidation state: in a salt it's usually smaller, and in an alloy it also counts how the atoms share the space.", "Our own script averages the atoms' charges, and gives any maximum of the density on a bond between two like atoms of a non-metal or metalloid to those atoms.", "Electrons between the atoms, as in an electride, count as an atom's unless the density has a maximum there.", "The values leave out spin–orbit coupling."], "values": {"mean_charges_e": {"Ca": 1.39, "Ir": -1.6, "Ga": 0.15, "Sn": 0.09}, "charges_of_unlike_sites_e": {"Sn1": 0.11, "Sn2": 0.03, "Sn3": 0.12}, "mean_basin_volumes_Å3": {"Ca": 13.8, "Ir": 26.4, "Ga": 18.2, "Sn": 24.5}}, "structure": {"cell": {"a": 10.791, "b": 4.298, "c": 7.41, "beta": 90.12}, "sites": [["Ca", "2a", 0, 0, 0], ["Ca", "2a", 0.1358, 0, 0.5248], ["Ir", "2a", 0.2742, 0, 0.9953], ["Ir", "2a", 0.8502, 0, 0.5053], ["Ga", "2a", 0.7256, 0, 0.8061], ["Sn", "2a", 0.4177, 0, 0.2987], ["Sn", "2a", 0.4235, 0, 0.7067], ["Sn", "2a", 0.7066, 0, 0.2015]], "relaxed_in": "r²SCAN", "starting_structure": "a calculated one from the Open Quantum Materials Database"}, "ground_state": {"method": "r²SCAN", "program": "our DFT code", "energy_above_hull_meV_per_atom": 10, "magnetic_order": "none"}, "run_times": {"this_property": ["Our DFT code, r²SCAN single point with Bader charges (8 atoms, 540 k-points): 22 s on 16 vCPUs (AMD EPYC)."]}}